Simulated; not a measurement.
{"material": "amorphous Al₆₅B₃₅ oxide", "family": "silicate glasses and oxynitrides", "design": {"base": "Al", "second": "B", "second_percent": 35, "third": null, "third_percent": 0, "fourth": null, "fourth_percent": 0, "nitrogen": 0}, "nominal_atomic_percent": {"Al": 26.0, "B": 14.0, "O": 60.0}, "method": "The learned potential PET-MAD-S 1.6 cooled 6 melts of about 100 atoms (starting temperature 3300 to 4000 K) at 91 to 110 K/ps, with its pressure corrected to DFT's, to 45% of their starting temperature, and then to 300 K in a few ps. r²SCAN+rVV10 then relaxed each glass's atoms and volume at 0 K. Springs kept the hot anions from pairing. So fast a quench leaves more disorder than a real glass has, and the composition may really crystallise or unmix. VASP then calculated the cells in r²SCAN+rVV10 at one k-point, without spin. A cell counts as relaxed if no force is over 0.15 eV/Å. A learned potential proposes how the ions follow a strain or a field, and directions in which it slides are pinned. That can leave one cell's modulus a fifth too high. The moduli are Voigt's averages, an upper bound. Neighbours are counted within 1.32 times the cation's usual distance to its three nearest anions, and their means are over the cations. The mean bond length averages each kind of bond's median. The formation energy is from the elements' crystals and molecules, whose runs had their own cutoff and k-meshes, with no correction. The electrons' responses are plain r²SCAN's. The spectrum is of independent electrons on a finer mesh, with the empty bands raised by HSE06's shift. Tauc's line is fitted where α is 30,000 to 200,000 per cm, and no gap is given where it ends well below the cells' lowest transitions. The index is at 633 nm, from ε∞ in a finite field, with that spectrum's dispersion.", "check_against_measurements": {"summary": "Against measurements on dense films and bulk glasses of oxides and oxynitrides, this method's mean error, and its root-mean-square error in a change, were: density 1% low and 5% (45 cases); Young's modulus 18% low and 21% (29 cases); index 1% high and 3% (34 cases); dielectric constant κ 3% low and 37% (76 cases); Tauc gap 13% low and 23% (31 cases, and 1 with no value). Over amorphous materials of all sorts, they were 1% high and 2% for 50 bond lengths, and 1% high and 13% for 53 coordination numbers. No formation energy or thermal conductivity was compared.", "properties": {"density": {"bar": "met", "least_change_taken_as_resolved": "12%"}, "Young's modulus": {"bar": "missed, with an error in a change of 21% (23% among films), against a bar of 11% and 64% for predicting no change", "least_change_taken_as_resolved": "26%"}, "refractive index": {"bar": "missed, with an error in a change of 4.1% among films, against a bar of 3.5% and 19% for predicting no change", "least_change_taken_as_resolved": "7%"}, "dielectric constant κ": {"bar": "missed, with an error in a change of 37% (45% among films), against a bar of 15% and 90% for predicting no change", "least_change_taken_as_resolved": "57%"}, "Tauc gap": {"bar": "missed, with an error in a change of 23%, against a bar of 9% and 39% for predicting no change", "least_change_taken_as_resolved": "26%"}, "mean bond length": {"bar": "missed, with an error in a change of 2.7% among films, against a bar of 2% and 22% for predicting no change", "least_change_taken_as_resolved": "4%"}, "mean coordination number": {"bar": "missed, with an error in a change of 13% (15% among films), against a bar of 10% and 69% for predicting no change", "least_change_taken_as_resolved": "17%"}}}, "density_g_per_cm3": {"mean": 2.808, "standard_error": 0.03, "cells": 6}, "youngs_modulus_gpa": {"mean": 121.409, "standard_error": 2.632, "cells": 6}, "refractive_index": {"mean": 1.623, "standard_error": 0.006, "cells": 4}, "static_dielectric_constant": {"mean": 6.785, "standard_error": 0.172, "cells": 4}, "tauc_gap_ev": {"mean": 6.336, "standard_error": 0.063, "cells": 4}, "mean_coordination": {"mean": 4.117, "standard_error": 0.043, "cells": 6}, "mean_bond_length_angstrom": {"mean": 1.702, "standard_error": 0.005, "cells": 6}, "formation_energy_ev_per_atom": {"mean": -2.964, "standard_error": 0.004, "cells": 6}, "reuss_lower_bound_on_youngs_modulus_gpa": 113.115, "neighbours": {"Al": {"O": {"number": 4.628, "median_distance_angstrom": 1.816}}, "B": {"O": {"number": 3.167, "median_distance_angstrom": 1.392}}, "O": {"Al": {"number": 2.006, "median_distance_angstrom": 1.816}, "B": {"number": 0.739, "median_distance_angstrom": 1.392}}}, "spectrum": {"note": "Near and below the gap it includes the defect states that so fast a quench leaves.", "photon_energy_ev": [5.3, 5.8, 6.3, 6.8, 7.3, 7.8, 8.3, 8.8, 9.3], "epsilon_2": [0.001, 0.002, 0.018, 0.063, 0.178, 0.358, 0.567, 0.817, 1.193]}, "notes_on_the_results": {"remarks": ["HSE06's highest filled and lowest empty levels at Γ, which may be a defect's, lie 5.39, 5.77, 6.17, 6.09 eV apart in the cells. It puts the six levels on each side of the gap 1.18 eV further apart, on average, than r²SCAN does.", "Tauc's line is fitted to the cells' mean r²SCAN spectrum of independent electrons, raised by that much, where α is 30,000 to 200,000 cm⁻¹. α first reaches 10,000 cm⁻¹ at 6.75 eV and 100,000 cm⁻¹ at 8.10 eV.", "The cells' own indices are 1.612, 1.613, 1.633, 1.634, and those cells' mean density is 2.819 g/cm³."]}, "run_times": ["melt and quench on the learned potential PET-MAD-S 1.6 (with VASP's single points, to correct its pressure), 6 runs (100 atoms): 6,160 to 7,909 s each on 4 vCPUs (AMD EPYC).", "r²SCAN+rVV10 relaxation in VASP, 6 runs (100 atoms): 205 to 458 s each on 16 vCPUs (AMD EPYC, Intel Xeon).", "r²SCAN response to a field in VASP, 4 runs (100 atoms): 666 to 1,438 s each on 16 vCPUs (AMD EPYC).", "r²SCAN+rVV10 force constants in VASP, 4 runs (100 atoms): 356 to 914 s each on 16 vCPUs (AMD EPYC, Intel Xeon).", "r²SCAN+rVV10 elastic constants in VASP, 6 runs (100 atoms): 471 to 1,249 s each on 16 vCPUs (AMD EPYC, Intel Xeon).", "HSE06 levels in VASP, 4 runs (100 atoms): 81 to 263 s each on 16 vCPUs (AMD EPYC).", "r²SCAN optical spectrum in VASP, 4 runs (100 atoms): 308 to 485 s each on 16 vCPUs (AMD EPYC)."]}